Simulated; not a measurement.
{"series": "F on the dangling bonds in a stack of Al₂O₃ on cation-terminated In₀.₅Ga₀.₅As(001)", "what_changes": "the site", "about": "These values are gathered from the members' own records, and the series may have further members that aren't given here. A pair of members is compared in the methods that have both. The methods disagree on it if two put it in opposite orders, each by more than any stated margin, and it's otherwise too close to tell if one is within that margin. Signs are counted likewise. A percentage is null where the mean size is within the margin. Agreement between methods doesn't show that they're right.", "quantities": [{"quantity": "the binding energy against the free atoms or radicals, in eV, with the Fermi level at mid-gap in In₀.₅Ga₀.₅As", "methods_and_checks": ["Plane-wave PAW DFT, with waves that fade out about a cutoff of 510 eV and end at 561, the one k-point (¼, ¼, ¼) and 0.01 eV of Gaussian smearing. The meta-GGA r²SCAN and the screened hybrid HSE06 each relaxed all the atoms, at a fixed lattice. The learned potential PET-MAD proposed the forms. Each defect is in its lowest held charge, and a group such as OH is whole unless a note says otherwise. A layer's band edges are calculated apart, in the same functional on a k-mesh, and lined up by the potential at its inner atoms. They are the bulk material's, and lack a thin layer's confinement, though a monolayer's are those of the lone sheet. A crystal's have r²SCAN's shift from spin–orbit coupling, which nothing else has, and a glass's lie in the tails of its bands. Against 10 measured activation energies of H₂'s reaction with dangling bonds and of the H's loss, with zero-point terms, HSE06 was 0.35 eV off on average (16% of their size). That missed our marks, but beat predicting no change between like cases. The others' mean misses were: HISS 0.36 eV (17%), r²SCAN 0.39 eV (18%). At the Si and Ge of a channel, its barriers counted from H₂ in the gas were on average 0.33 eV too low (21%), and its energies to free an H atom 0.48 eV too high (18%). Some of the measured barriers count from H₂ dissolved in the oxide, which could move that first error by 0.1 eV (6%) either way. Those are all in Si, SiGe, SiC or SiO₂, and no other material's, passivant's or step's energy was checked. r²SCAN's anharmonic X–H stretches were on average 2.6% from 12 measured ones, some of them on free surfaces. That failed our check, as it did no better between like cases than predicting no change. Against 10 measured levels of dangling bonds at Si and SiC under SiO₂, HSE06 was 0.58 eV off on average (28% of the gap). That failed our check, as it did no better between like cases than predicting no change. On Si its +1/0 levels were on average 0.31 eV too low (28%), and its 0/−1 levels 0.13 eV too high (12%). On SiC those of a C adatom over a second-layer C, which may not be the measured centre, were 2.01 eV too high (62%). Against 46 measured levels of main-group defects in bulk crystals, placed in the middle of such stacks' channels, HSE06 gave a value for 43, and was 0.13 eV off on average (7% of the gap). That missed our marks, but beat predicting no change between like cases. Against 24 measured levels of transition metals placed likewise, HSE06 was 0.18 eV off on average (13% of the gap). That passed our check. Against 9 measured levels in insulators, which are less surely assigned, HSE06 gave a value for 7, and was 0.54 eV off on average (8% of the insulator's calculated gap), mostly too low. That missed our marks, but beat predicting no change between like cases. Against 36 measured valence offsets at insulators, HSE06 was 0.73 eV off on average (36% of their size), mostly too low. That missed our marks, but beat predicting no change between like cases. HSE06's isotropic hyperfine couplings were a median of 22% from 9 measured ones. That missed our marks, but beat predicting no change between like cases. For Al₂O₃ on cation-terminated In₀.₅Ga₀.₅As(001), the HSE06 barrier for holes from In₀.₅Ga₀.₅As into amorphous Al₂O₃, as a mean over its interfaces, is 0.50 eV (19%) under one laboratory's measurement. For Al₂O₃ on cation-terminated In₀.₅Ga₀.₅As(001), the HSE06 barrier for electrons from the valence edge of In₀.₅Ga₀.₅As into amorphous Al₂O₃, as a mean over its interfaces, is 0.08 eV (2%) under the median of 2 laboratories' measurements. On Al₂O₃ on cation-terminated In₀.₅Ga₀.₅As(001): The disorder of so small a cell leaves a built-in field of about 0.5 V/nm in the film, in HSE06, which shifts its levels with depth."], "members": [{"member": "a dangling bond on Ga, backed by two As and one O, at H114, 0.4 Å into the In₀.₅Ga₀.₅As from interface 1, the upper cation-terminated (001) face of In₀.₅Ga₀.₅As under Al₂O₃", "note": "At mid-gap HSE06 has the charge +1 when bare, and 0 with the passivant. The stack was built round an H atom at this site, so a larger passivant may have less room than one that was there as the insulator grew.", "HSE06": 4.65, "HISS": 4.79, "r²SCAN": 4.95}, {"member": "a dangling bond on Ga, backed by two As and one O, at H122, 0.3 Å into the In₀.₅Ga₀.₅As from interface 2, the lower cation-terminated (001) face of In₀.₅Ga₀.₅As under Al₂O₃", "note": "At mid-gap HSE06 has the charge +1 when bare, and 0 with the passivant. The stack was built round an H atom at this site, so a larger passivant may have less room than one that was there as the insulator grew. In HSE06 the passivant isn't only a cap, as it also bonds to other atoms: in charge 0, Al258. Such a charge's energies aren't those of one bond.", "HSE06": 4.46, "HISS": 4.61, "r²SCAN": 4.81}], "agreement": {"margin": 0.05, "all methods": {"on_each_member's_sign": {"agree": 2, "disagree": 0}, "on_each_pair's_order": {"agree": 1, "disagree": 0}}, "HISS against HSE06": {"on_each_member's_sign": {"agree": 2, "disagree": 0}, "on_each_pair's_order": {"agree": 1, "disagree": 0}, "mean_difference": 0.145, "mean_absolute_difference_as_percent_of_the_mean_size": 3.2, "mean_absolute_difference_in_changes_between_members_as_percent_of_their_mean_size": 5.3}, "r²SCAN against HSE06": {"on_each_member's_sign": {"agree": 2, "disagree": 0}, "on_each_pair's_order": {"agree": 1, "disagree": 0}, "mean_difference": 0.325, "mean_absolute_difference_as_percent_of_the_mean_size": 7.1, "mean_absolute_difference_in_changes_between_members_as_percent_of_their_mean_size": 26.3}}}, {"quantity": "the energy that passivation takes up, in eV, with atoms exchanged with their elements and the Fermi level at mid-gap in In₀.₅Ga₀.₅As", "methods_and_checks": ["Plane-wave PAW DFT, with waves that fade out about a cutoff of 510 eV and end at 561, the one k-point (¼, ¼, ¼) and 0.01 eV of Gaussian smearing. The meta-GGA r²SCAN and the screened hybrid HSE06 each relaxed all the atoms, at a fixed lattice. The learned potential PET-MAD proposed the forms. Each defect is in its lowest held charge, and a group such as OH is whole unless a note says otherwise. A layer's band edges are calculated apart, in the same functional on a k-mesh, and lined up by the potential at its inner atoms. They are the bulk material's, and lack a thin layer's confinement, though a monolayer's are those of the lone sheet. A crystal's have r²SCAN's shift from spin–orbit coupling, which nothing else has, and a glass's lie in the tails of its bands. Against 10 measured activation energies of H₂'s reaction with dangling bonds and of the H's loss, with zero-point terms, HSE06 was 0.35 eV off on average (16% of their size). That missed our marks, but beat predicting no change between like cases. The others' mean misses were: HISS 0.36 eV (17%), r²SCAN 0.39 eV (18%). At the Si and Ge of a channel, its barriers counted from H₂ in the gas were on average 0.33 eV too low (21%), and its energies to free an H atom 0.48 eV too high (18%). Some of the measured barriers count from H₂ dissolved in the oxide, which could move that first error by 0.1 eV (6%) either way. Those are all in Si, SiGe, SiC or SiO₂, and no other material's, passivant's or step's energy was checked. r²SCAN's anharmonic X–H stretches were on average 2.6% from 12 measured ones, some of them on free surfaces. That failed our check, as it did no better between like cases than predicting no change. Against 10 measured levels of dangling bonds at Si and SiC under SiO₂, HSE06 was 0.58 eV off on average (28% of the gap). That failed our check, as it did no better between like cases than predicting no change. On Si its +1/0 levels were on average 0.31 eV too low (28%), and its 0/−1 levels 0.13 eV too high (12%). On SiC those of a C adatom over a second-layer C, which may not be the measured centre, were 2.01 eV too high (62%). Against 46 measured levels of main-group defects in bulk crystals, placed in the middle of such stacks' channels, HSE06 gave a value for 43, and was 0.13 eV off on average (7% of the gap). That missed our marks, but beat predicting no change between like cases. Against 24 measured levels of transition metals placed likewise, HSE06 was 0.18 eV off on average (13% of the gap). That passed our check. Against 9 measured levels in insulators, which are less surely assigned, HSE06 gave a value for 7, and was 0.54 eV off on average (8% of the insulator's calculated gap), mostly too low. That missed our marks, but beat predicting no change between like cases. Against 36 measured valence offsets at insulators, HSE06 was 0.73 eV off on average (36% of their size), mostly too low. That missed our marks, but beat predicting no change between like cases. HSE06's isotropic hyperfine couplings were a median of 22% from 9 measured ones. That missed our marks, but beat predicting no change between like cases. For Al₂O₃ on cation-terminated In₀.₅Ga₀.₅As(001), the HSE06 barrier for holes from In₀.₅Ga₀.₅As into amorphous Al₂O₃, as a mean over its interfaces, is 0.50 eV (19%) under one laboratory's measurement. For Al₂O₃ on cation-terminated In₀.₅Ga₀.₅As(001), the HSE06 barrier for electrons from the valence edge of In₀.₅Ga₀.₅As into amorphous Al₂O₃, as a mean over its interfaces, is 0.08 eV (2%) under the median of 2 laboratories' measurements. On Al₂O₃ on cation-terminated In₀.₅Ga₀.₅As(001): The disorder of so small a cell leaves a built-in field of about 0.5 V/nm in the film, in HSE06, which shifts its levels with depth."], "members": [{"member": "a dangling bond on Ga, backed by two As and one O, at H114, 0.4 Å into the In₀.₅Ga₀.₅As from interface 1, the upper cation-terminated (001) face of In₀.₅Ga₀.₅As under Al₂O₃", "note": "At mid-gap HSE06 has the charge +1 when bare, and 0 with the passivant. The stack was built round an H atom at this site, so a larger passivant may have less room than one that was there as the insulator grew.", "HSE06": -3.87, "HISS": -4.14, "r²SCAN": -4.09}, {"member": "a dangling bond on Ga, backed by two As and one O, at H122, 0.3 Å into the In₀.₅Ga₀.₅As from interface 2, the lower cation-terminated (001) face of In₀.₅Ga₀.₅As under Al₂O₃", "note": "At mid-gap HSE06 has the charge +1 when bare, and 0 with the passivant. The stack was built round an H atom at this site, so a larger passivant may have less room than one that was there as the insulator grew. In HSE06 the passivant isn't only a cap, as it also bonds to other atoms: in charge 0, Al258. Such a charge's energies aren't those of one bond.", "HSE06": -3.69, "HISS": -3.96, "r²SCAN": -3.96}], "agreement": {"margin": 0.05, "all methods": {"on_each_member's_sign": {"agree": 2, "disagree": 0}, "on_each_pair's_order": {"agree": 1, "disagree": 0}}, "HISS against HSE06": {"on_each_member's_sign": {"agree": 2, "disagree": 0}, "on_each_pair's_order": {"agree": 1, "disagree": 0}, "mean_difference": -0.27, "mean_absolute_difference_as_percent_of_the_mean_size": 7.1, "mean_absolute_difference_in_changes_between_members_as_percent_of_their_mean_size": 0.0}, "r²SCAN against HSE06": {"on_each_member's_sign": {"agree": 2, "disagree": 0}, "on_each_pair's_order": {"agree": 1, "disagree": 0}, "mean_difference": -0.245, "mean_absolute_difference_as_percent_of_the_mean_size": 6.5, "mean_absolute_difference_in_changes_between_members_as_percent_of_their_mean_size": 27.8}}}]}